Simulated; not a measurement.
{"formula": "Cs2Pb(NO3)2Cl2", "space_group": "I4_1/amd", "property": "Seebeck coefficient against doping and temperature", "of": {"carriers": "electrons"}, "method": {"name": "Boltzmann equation at a constant relaxation time, on HSE06's bands with spin–orbit coupling, as our own script fitted them to its levels and r²SCAN's", "program": "The DFT code and BoltzTraP2 26.3.1", "known_error": "In our only tests with gaps over 1 eV in r²SCAN, on three oxides and TiCoSb, whose gaps reach 2.2 eV, it fell short of all 14 measured coefficients, typically by a third. Our checks add no k-points between the lines that a note describes, so a value can occasionally be off by several times what they show, above all where many bands cross near an edge, as in a supercell."}, "notes": ["Each mass is that of one parabolic band with as many electrons and the same conductivity or Seebeck coefficient.", "While one sign of carrier conducts, the coefficient depends on how the relaxation time changes with energy, and not on its length. The second set of values has scattering in proportion to the density of states, which in doped crystals missed measurements by more, nearly always falling short, and sometimes had the wrong sign.", "The highest power factor is sought among the dopings of 10¹⁷ to 10²¹ per cm³ that give the coefficient the carriers' own sign, and leave the Fermi level within 0.5 eV of the gap.", "Doping only moves the Fermi level in the static crystal's bands, which is crude at 10²¹ per cm³. Phonon drag and polarons are left out, and whether the crystal can be so doped or so heated isn't calculated.", "The remaining notes are on the crystal's structure and ground state.", "The gap in r²SCAN is typically 20 to 30% too narrow, by our tests.", "With spin–orbit coupling a gap in r²SCAN is usually too narrow, so it needn't be nearer the real one than the gap without."], "caution": "Some of these results are doubtful; see the notes after them.", "values": {"net_doping_per_cm3": [1e+18, 1e+19, 1e+20, 1e+21], "seebeck_coefficient_microvolt_per_K": {"300 K": [-499, -300, -102, -14], "600 K": [-552, -354, -154, -29], "900 K": [-586, -387, -189, -44]}, "seebeck_coefficient_with_scattering_by_density_of_states_microvolt_per_K": {"300 K": [-498, -298, -94, 4], "600 K": [-542, -342, -140, 8], "900 K": [-567, -368, -168, 6]}, "seebeck_coefficient_by_axis_microvolt_per_K": {"a": {"300 K": [-499, -300, -102, -14], "600 K": [-552, -354, -154, -29], "900 K": [-586, -387, -189, -44]}, "c": {"300 K": [null, null, null, null], "600 K": [null, null, null, null], "900 K": [null, null, null, null]}}, "conductivity_over_relaxation_time_1e18_per_ohm_m_s": {"300 K": [0.049, 0.5, 5.3, 33], "600 K": [0.051, 0.51, 5.1, 33], "900 K": [0.049, 0.49, 4.8, 32]}, "conductivity_over_relaxation_time_by_axis_1e18_per_ohm_m_s": {"a": {"300 K": [0.074, 0.74, 7.9, 50], "600 K": [0.076, 0.76, 7.6, 49], "900 K": [0.074, 0.73, 7.2, 47]}, "c": {"300 K": [null, null, null, null], "600 K": [null, null, null, null], "900 K": [null, null, null, null]}}, "fermi_level_above_the_conduction_band_bottom_eV": {"300 K": [-0.1, -0.04, 0.06, 0.47], "600 K": [-0.23, -0.11, 0.04, 0.46], "900 K": [-0.38, -0.2, 0.01, 0.44]}, "conductivity_mass_in_electron_masses": {"300 K": [0.57, 0.57, 0.53, 0.84], "600 K": [0.56, 0.55, 0.55, 0.86], "900 K": [0.57, 0.58, 0.59, 0.89]}, "seebeck_mass_in_electron_masses": {"300 K": [1.0, 1.0, 0.79, 0.48], "600 K": [0.79, 0.78, 0.69, 0.49], "900 K": [0.68, 0.68, 0.63, 0.49]}, "highest_power_factor_over_relaxation_time_1e10_W_per_m_K2_s": {"300 K": 6.6, "600 K": 12, "900 K": 17}, "doping_at_that_power_factor_per_cm3": {"300 K": 5e+19, "600 K": 8e+19, "900 K": 1e+20}, "seebeck_coefficient_at_that_power_factor_microvolt_per_K": {"300 K": -166, "600 K": -171, "900 K": -173}, "gap_of_these_bands_eV": 2.99}, "structure": {"origin_choice": 2, "cell": {"a": 5.714, "c": 32.814}, "sites": [["Cs", "8e", 0, 0.25, 0.3019], ["Pb", "4a", 0, 0.75, 0.125], ["N", "8e", 0, 0.25, 0.7778], ["Cl", "8e", 0, 0.25, 0.1153], ["O", "8e", 0, 0.25, 0.0099], ["O", "16h", 0, 0.0598, 0.7974]], "relaxed_in": "r²SCAN", "starting_structure": "a measured one from the Crystallography Open Database"}, "ground_state": {"method": "r²SCAN", "program": "dft", "energy_above_hull_meV_per_atom": 0, "magnetic_order": "none"}, "notes_on_the_results": {"notes": ["The bands are r²SCAN's, corrected by a fit to HSE06's own levels at 33 k-points. Near the edges the fit misses a point that is left out of it by about 3 meV, on average.", "The bands have a gap of 2.99 eV, against a gap of 2.54 eV in r²SCAN with spin–orbit coupling.", "The sums count the calculated bands' states within 1.2 eV of the band edges, with BoltzTraP2's limit on the Fermi function's argument (fd._FD_XMAX) set to 60. For the second set, our script finds the mean squared velocity at each energy in bins of 0.005 meV, on up to eight randomly shifted k-meshes.", "BoltzTraP2 interpolated the bands from 182 k-points that symmetry leaves distinct, and misses further points near the edges by about 1 meV. The crystal's lattice planes lie up to 16.4 Å apart, so each k-point near a band edge was put on a line of 16 across the zone, at right angles to those planes. As a check, the sums were repeated with lines of half as many, and with a Fourier series that is smoother from one line to the next, each time with other random shifts. That changes the given tables of Seebeck coefficients and conductivities by 2% or less, with a coefficient's size taken as at least 86 μV/K and at most 500. Any that it changes by over 5%, or doesn't give, is null, as is an axis's coefficient wherever its conductivity is. So is any mass or power factor that rests on one, or itself changes by over 10%, or whose best doping isn't settled. The values along an axis are null wherever it conducts under 2% as well as the best, since the fit's errors of a few meV can exceed the bands' own dispersion along it.", "The values without an axis are for grains of all orientations side by side. It can conduct under 5% as well along c as it does at best, so the coefficient there is of little use."]}, "run_times": {"this_property": ["r²SCAN+SOC single point with band energies, 6 runs (26 atoms, 25 k-points): from 10 s (bands at 3 k-points) to 29 s (bands at 37 k-points) on 16 vCPUs, summing to 2.3 min.", "Gaussian-process model of a hybrid's correction to the bands, 3 runs: 1 to 2 s each on 4 vCPUs, summing to 5 s.", "HSE06+SOC single point with band energies, 4 runs (26 atoms, 9 k-points, light settings): from 1.9 min (bands at 6 k-points) to 2.4 min (bands at 9 k-points) on 32 vCPUs (Intel Xeon), summing to 8.4 min.", "r²SCAN+SOC single point with band energies, 2 runs (26 atoms, 25 k-points): 50 s (bands at 55 k-points) and 54 s (bands at 54 k-points) on 16 vCPUs (Intel Xeon).", "BoltzTraP2, band interpolation and Boltzmann transport, 3 runs (26 atoms, 6 bands): from 10 s to 18 s (both of those: 182 irreducible k-points) on 4 vCPUs (Intel Xeon), summing to 40 s.", "Together these used 5.6 vCPU-hours."]}}